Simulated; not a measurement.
{"formula": "Sr2Ni", "space_group": "Pnma", "property": "relaxed structure and formation energy", "method": {"name": "r²SCAN+rVV10", "program": "dft", "known_error": "On crystals of molecules or chains in our tests, it missed measured formation enthalpies by 0.07 eV per atom and volumes by 3% on average. Its competing phases and elements may have used any of our builds. Put on one zero, their energies agreed within 0.13 meV per atom in nine of ten, but about one magnetic run in fifty ended in another state."}, "notes": ["A learned potential took the relaxation's first steps, and DFT finished it. No distortion of lower symmetry was looked for, except any that an order of spins or orbitals brings, so the crystal may be unstable against one.", "The hull is built from a list of measured and predicted phases of these elements, in the same method. Most of those were relaxed by a learned potential and then loosely by DFT, which in a few left the potential's cell as it was.", "In our tests the cohesive energies of 22 transition metals missed by 0.4 eV per atom on average, and a compound carries its elements' errors in proportion.", "The states at the Fermi level are averaged over about 0.1 eV.", "A label such as Sr1 counts that element's sites, in the structure's order."], "caution": "Some of these results are doubtful; see the notes after them.", "values": {"formation_energy_eV_per_atom": 0.021, "energy_above_hull_meV_per_atom": 34, "cohesive_energy_eV_per_atom": 2.91, "band_gap_eV": 0.0, "states_at_fermi_level_per_eV_per_atom": 0.6, "unenhanced_sommerfeld_coefficient_mJ_per_K2_per_mol_of_atoms": 1.41, "density_g_per_cm3": 3.57, "volume_Å3_per_atom": 36.31, "magnetic_order": "antiferromagnetic", "kind_of_order_is_decided_in_this_method": false, "net_moment_μB_per_formula_unit": 0.0, "dimensions_of_bonding": 1, "is_polar": false, "nearest_neighbours_Å": {"Ni–Ni": 2.29, "Sr–Ni": 2.97}, "neighbours": {"Sr1": "3 Ni (1 at 2.97 and 2 at 3.17 Å)", "Sr2": "3 Ni (1 at 2.99 and 2 at 3.15 Å)", "Ni": "2 Ni at 2.29 Å (131° apart) and 6 Sr at 2.97 to 3.17 Å"}, "lowest_mixture_of_other_formulas": [{"formula": "Sr2Ni3", "space_group": "P-3m1", "share_of_atoms": 0.556, "formation_energy_eV_per_atom": -0.024, "structure_is_from": "OQMD"}, {"formula": "Sr", "share_of_atoms": 0.444}], "energy_above_that_mixture_meV_per_atom": 34}, "structure": {"cell": {"a": 6.741, "b": 4.17, "c": 15.502}, "sites": [["Sr", "4c", 0.1449, 0.25, 0.1592], ["Sr", "4c", 0.3371, 0.25, 0.9115], ["Ni", "4c", 0.4327, 0.25, 0.509]], "relaxed_in": "r²SCAN+rVV10", "before_relaxation": {"source": "a calculated one from the Alexandria database", "space_group": "Pnma", "cell": {"a": 6.713, "b": 4.201, "c": 15.481}, "sites": [["Sr", "4c", 0.1442, 0.25, 0.1589], ["Sr", "4c", 0.3399, 0.25, 0.9115], ["Ni", "4c", 0.4233, 0.25, 0.5101]]}}, "notes_on_the_results": {"notes": ["The strongest bonds, judged by their lengths, form chains, and the shortest contact between those is Sr–Sr at 4.09 Å.", "The formation energy is relative to fcc Sr (ferromagnetic in r²SCAN+rVV10, unlike the real metal; the moments lower that metal by about 8 meV per Sr atom) and ferromagnetic fcc Ni.", "Another structure of this formula, one from Alexandria in space group C2/m, is level with the crystal, and has nearly the same volume.", "The magnetic order is undecided, since the lowest states are too close to rank with confidence. DFT often gives a metal weak moments that the real one lacks, so this one's may not be real.", "The Sr–Sr contact of 4.09 Å isn't counted as a bond, but is at most 5% longer than the bonds in Sr metal, so the crystal's bonding may well be three-dimensional after all."]}, "run_times": {"relaxation_and_ground_state": ["The learned potential PET-OMat, first guess at the structure, which DFT may not use (12 atoms): 10 s on 4 vCPUs (AMD EPYC).", "r²SCAN+rVV10 single point, 2 runs (12 atoms): 15 s (80 k-points, light settings) and 36 s (24 k-points, spin-polarised) on 4 vCPUs.", "r²SCAN+rVV10 single point, 12 runs (spin-polarised, light settings): from 15 s (12 atoms, 96 k-points) to 2.4 min (24 atoms, 48 k-points) on 16 vCPUs, summing to 9.9 min.", "r²SCAN+rVV10 relaxation, 4 runs (spin-polarised): from 44 s (12 atoms, 100 k-points, 7 steps) to 5.8 min (24 atoms, 96 k-points, 4 steps) on 16 vCPUs, summing to 10 min.", "r²SCAN+rVV10 single point, 2 runs (12 atoms, 80 k-points, spin-polarised, light settings): 2.4 to 3.3 min each on 16 vCPUs.", "r²SCAN+rVV10 single point with band energies (24 atoms, 96 k-points, bands at 87 k-points, spin-polarised): 7.2 min on 16 vCPUs (Intel Xeon).", "Together these used 8.8 vCPU-hours."]}}